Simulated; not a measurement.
{"formula": "MgF2", "space_group": "Pbcn", "property": "point defect", "of": {"defect": "F vacancy"}, "method": {"name": "HSE06 supercell at one k-point, with the atoms held where r²SCAN left them after a search in PBEsol, and corrected for its size", "program": "VASP 6.6.1, with our DFT code for the band gap and the permittivities, and pydefect 0.10.1 for the correction", "known_error": "Seven anion vacancies' levels were 0.5 eV from measured ones on average."}, "notes": ["Charges from +1 to −1 were calculated, in a supercell of 96 atoms whose images lie 10.7 Å apart. There, at one mean-value k-point, away from Γ, VASP relaxed six defect structures with PBEsol, and then, with r²SCAN, the best at each charge that the defect held. A relaxation stops, often at its first step in the second functional, once it is predicted to gain under 4 meV more in the first or 8 meV in the second, and that gain is counted. One that runs out of steps may have up to 50 meV left. The size correction (after Kumagai and Oba) uses a static permittivity of 5.3 to 5.5 by axis.", "The remaining notes are on the crystal's structure and ground state.", "The gap of a halide in r²SCAN is typically 25 to 35% too narrow, by our tests."], "caution": "Some of these results are doubtful; see the notes after them.", "structure": {"cell": {"a": 4.582, "b": 5.554, "c": 5.045}, "sites": [["Mg", "4c", 0, 0.1565, 0.25], ["F", "8d", 0.2297, 0.1151, 0.5822]], "relaxed_in": "r²SCAN", "starting_structure": "a calculated one from the Materials Cloud three-dimensional crystals database, as copied in the data set Massive Atomic Diversity"}, "values": {"host_band_gap_eV": 9.66, "stable_charges": [1, 0, -1], "transition_levels": [{"charges": "+1/0", "above_valence_band_eV": 7.25, "below_conduction_band_eV": 2.41}, {"charges": "0/-1", "above_valence_band_eV": 8.39, "below_conduction_band_eV": 1.27}]}, "ground_state": {"method": "r²SCAN", "program": "our DFT code", "energy_above_hull_meV_per_atom": 7, "magnetic_order": "none"}, "notes_on_the_results": {"notes": ["VASP then ran HSE06 on three of the defect's structures and on the perfect cell, with the atoms held. Those are the states that were stable in r²SCAN or might become so, and the hybrid hasn't tested any other charge. The valence-band top is the perfect cell's highest level, moved by r²SCAN's step from its k-point to the true top, and the gap of 9.7 eV is HSE06's by our DFT code.", "As the Fermi level rises through the gap, the defect's charge goes from +1 to 0, then −1. (+1/0) lies 7.25 eV above the valence-band top and 2.41 eV below the conduction-band bottom. (0/−1) lies 8.39 eV above the valence-band top and 1.27 eV below the conduction-band bottom.", "Counting from the valence-band top, the study from r²SCAN's energies, in the same gap, has (+1/0) at 7.17 eV; (0/−1) at 8.47 eV.", "At a charge of +1, its 3 nearest Mg (at first 1.96 to 2.02 Å away) move about 0.25 Å outwards. At a charge of 0, with one unpaired electron and 50% of the atoms' spin on three Mg, its 3 nearest Mg (at first 1.96 to 2.02 Å away) move by under 0.05 Å on average. At a charge of −1, its 3 nearest Mg (at first 1.96 to 2.02 Å away) move about 0.2 Å inwards.", "HSE06 often makes so wide a gap too narrow, by a few tenths of an eV or, in the widest, by over 2 eV, so levels may lie further from one edge or both than is given, and one just inside the true gap may be missed.", "The remaining notes are on the crystal's structure and ground state.", "The crystal lies 7 meV per atom above another structure of this formula, one from the Materials Project in space group P4_2/mnm."]}, "run_times": {"this_property": ["Our DFT code, r²SCAN single point (12 atoms, 72 k-points): 3 s on 4 vCPUs (AMD EPYC 9R05).", "Our DFT code, HSE06 single point with band energies (12 atoms, 54 k-points, bands at 1 k-point): 17 s on 16 vCPUs (AMD EPYC).", "Our DFT code, r²SCAN single point with band energies (12 atoms, 192 k-points, bands at 4 k-points): 9 s on 4 vCPUs (AMD EPYC).", "Our DFT code, r²SCAN DFPT Γ-point phonons, permittivity and Born charges with their ground state (12 atoms, 72 k-points, further k-points of its own for the field's response): 13 s on 16 vCPUs (AMD EPYC).", "pydefect, finite-size charge corrections, 7 runs: 2 to 3 s each on 4 vCPUs (AMD EPYC), summing to 20 s.", "Its runs, timed or not, include those on the perfect crystal, and the semilocal search for the defect's structures."]}}